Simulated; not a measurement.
{"formula": "Bi2MgMnS4Br2", "space_group": "C2/m", "property": "relaxed structure and formation energy", "method": {"name": "r²SCAN", "program": "dft", "known_error": "On compounds other than oxides and halides in our tests, it missed measured formation enthalpies by 0.06 eV per atom and volumes by 1.6% on average. Its competing phases and elements may have used any of our builds. Put on one zero, their energies agreed within 0.13 meV per atom in nine of ten, but about one magnetic run in fifty ended in another state."}, "notes": ["A learned potential took the relaxation's first steps, and DFT finished it. No distortion of lower symmetry was looked for, except any that an order of spins or orbitals brings, so the crystal may be unstable against one.", "The values with spin–orbit coupling rest on a further run, with no atom moved and the spins started along c. All the others leave it out. In our tests on four compounds of Pb, formation energies lay 0.12 eV per atom below measured enthalpies on average without the coupling, and 0.03 below with it.", "The hull is built from a list of measured and predicted phases of these elements, in the same method. Most of those were relaxed by a learned potential and then loosely by DFT, which in a few left the potential's cell as it was.", "In our tests the cohesive energies of 22 transition metals missed by 0.4 eV per atom on average, and a compound carries its elements' errors in proportion.", "Without spin–orbit coupling, which lowers free atoms of Tl, Pb, Bi and Po, the cohesive energy is too high.", "A label such as S1 counts that element's sites, in the structure's order.", "Our list of phases has no other structure of this formula, so none was compared.", "A non-collinear magnetic order, of which none was calculated, may be lower.", "Its gap is called direct or indirect in the zone of the magnetic cell, which is twice as large as the crystal's primitive cell and folds its bands.", "Without spin–orbit coupling, the gap in r²SCAN of a compound of Pb, Bi or Po can be far wider than the real one, as it is in PbTe and Bi₂Te₃.", "With spin–orbit coupling a gap in r²SCAN is usually too narrow, so it needn't be nearer the real one than the gap without.", "r²SCAN can choose the wrong magnetic order, or give one to a crystal that really has none."], "structure": {"cell": {"a": 12.723, "b": 3.932, "c": 9.565, "beta": 91.51}, "sites": [["Bi", "4i", 0.2871, 0, 0.6958], ["Mg", "2a", 0, 0, 0], ["Mn", "2c", 0, 0, 0.5], ["S", "4i", 0.0715, 0, 0.2574], ["S", "4i", 0.3629, 0, 0.4463], ["Br", "4i", 0.3662, 0, 0.0624]], "relaxed_in": "r²SCAN", "before_relaxation": {"source": "a calculated one from the Open Quantum Materials Database", "space_group": "C2/m", "cell": {"a": 12.756, "b": 3.939, "c": 9.569, "beta": 91.58}, "sites": [["Bi", "4i", 0.2855, 0, 0.6958], ["Mg", "2a", 0, 0, 0], ["Mn", "2c", 0, 0, 0.5], ["S", "4i", 0.0712, 0, 0.2583], ["S", "4i", 0.3641, 0, 0.4455], ["Br", "4i", 0.3662, 0, 0.063]]}}, "values": {"formation_energy_eV_per_atom": -0.966, "energy_above_hull_meV_per_atom": 0, "cohesive_energy_eV_per_atom": 3.36, "band_gap_eV": 1.77, "gap_is_direct": false, "least_direct_gap_eV": 1.82, "density_g_per_cm3": 5.45, "volume_Å3_per_atom": 23.91, "magnetic_order": "antiferromagnetic", "kind_of_order_is_decided_in_this_method": true, "net_moment_μB_per_formula_unit": 0.0, "formation_energy_with_spin_orbit_eV_per_atom": -0.905, "band_gap_with_spin_orbit_eV": 1.23, "dimensions_of_bonding": 3, "is_polar": false, "nearest_neighbours_Å": {"Mn–S": 2.51, "Bi–S": 2.6, "Mg–S": 2.6, "Mg–Br": 2.68}, "neighbours": {"Bi": "5 S (1 at 2.60, 2 at 2.69 and 2 at 3.04 Å)", "Mg": "2 S at 2.60 Å and 4 Br at 2.68 Å [MgS₂Br₄ octahedron, angles 86 to 94°]", "Mn": "6 S (2 at 2.51 and 4 at 2.67 Å) [MnS₆ octahedron, angles 85 to 95°]", "S1": "1 Mn at 2.51 Å, 1 Mg at 2.60 Å and 2 Bi at 2.69 Å", "S2": "3 Bi (1 at 2.60 and 2 at 3.04 Å) and 2 Mn at 2.67 Å", "Br": "2 Mg at 2.68 Å (94° apart)"}, "shortest_distances_of_other_pairs_Å": {"Bi–Mn": 3.87, "Bi–Bi": 3.93, "Mg–Mg": 3.93, "Mn–Mn": 3.93}, "lowest_mixture_of_other_formulas": [{"formula": "BiMgS2Br", "space_group": "C2/m", "share_of_atoms": 0.5, "formation_energy_eV_per_atom": -1.088, "structure_is_from": "OQMD"}, {"formula": "BiMnS2Br", "space_group": "C2/m", "share_of_atoms": 0.5, "formation_energy_eV_per_atom": -0.833, "structure_is_from": "the Materials Project"}], "energy_above_that_mixture_meV_per_atom": -6}, "notes_on_the_results": {"notes": ["Through its 5 S, Bi shares edges with 4 Bi and 3 Mn, and corners with 2 Mg and 2 Mn. Through its 2 S and 4 Br, Mg shares edges with 2 Mg, and corners with 4 Bi and 2 Mn. Through its 6 S, Mn shares edges with 6 Bi and 2 Mn, and corners with 4 Bi and 2 Mg.", "The strongest bonds, judged by their lengths, form a three-dimensional network, which would be layers without the Bi–S bonds of 3.04 Å or more.", "The formation energy is relative to rhombohedral Bi, hcp Mg, antiferromagnetic δ-Mn (lower in r²SCAN than its usual form), orthorhombic S₈ and solid Br₂."]}, "run_times": {"relaxation_and_ground_state": ["The learned potential PET-OMat, first guess at the structure, which DFT may not use (10 atoms): 9 s on 4 vCPUs (AMD EPYC).", "r²SCAN single point, 9 runs (spin-polarised): from 12 s (10 atoms, 24 k-points, light settings) to 19 s (10 atoms, 40 k-points) on 4 vCPUs (Intel Xeon), summing to 2.2 min.", "r²SCAN single point (20 atoms, 20 k-points, spin-polarised, light settings): 7 s on 16 vCPUs (Intel Xeon).", "r²SCAN relaxation, 4 runs (spin-polarised): from 11 s (10 atoms, 192 k-points, 2 steps) to 47 s (20 atoms, 96 k-points, 6 steps) on 16 vCPUs (Intel Xeon), summing to 1.7 min.", "r²SCAN single point with band energies, 3 runs (20 atoms, spin-polarised): from 21 s (96 k-points, bands at 45 k-points) to 73 s (96 k-points, bands at 91 k-points) on 16 vCPUs, summing to 1.9 min.", "r²SCAN+SOC single point with band energies, 2 runs (20 atoms, 18 k-points): 29 s (bands at 13 k-points) and 43 s (with a search for the band edges over many further k-points) on 16 vCPUs.", "Together these used 88 vCPU-minutes."]}}